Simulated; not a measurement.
{"formula": "Bi2MgO6", "space_group": "P4_2/mnm", "property": "point defect", "of": {"defect": "Cr on Mg's site"}, "method": {"name": "r²SCAN supercell at one k-point, searched from several starting structures in PBEsol, relaxed in VASP, given its energies by single points in our DFT code, corrected for its size, and set against HSE06's band edges", "program": "VASP 6.6.1 for the supercells' structures, with our DFT code for their energies, our DFT code for the band edges and the permittivity, and pydefect 0.10.1 for the correction", "known_error": "Twenty-nine levels of Ti to Cu, nearly all in tetrahedral semiconductors, were 0.2 eV from measured ones on average, but both in gaps of over 3.5 eV were 0.8 too high; formation energies were 0.5 eV off for Schottky and Frenkel pairs, nearly all in halides, and a like calculation of neutral oxygen vacancies was 0.8 eV off. All those tests but the oxygen vacancies' had VASP's energies for the supercells, and not our DFT code's. The cells weren't relaxed again in our DFT code, which would usually change the energies only slightly. A capture's relaxation and emission peak are more sensitive to that."}, "notes": ["Charges from +4 to +2 were calculated, in a supercell of 72 atoms whose images lie 9.7 Å apart. There, at one mean-value k-point, away from Γ, VASP relaxed 13 defect structures with PBEsol, and then, with r²SCAN, the best at each charge that the defect held. A relaxation stops, often at its first step in the second functional, once it is predicted to gain under 4 meV more in the first or 8 meV in the second, and that gain is counted. One that runs out of steps may have up to 50 meV left. The size correction (after Kumagai and Oba) uses a static permittivity of 12.0 to 16.0 by axis, from our DFT code's perturbation theory with r²SCAN. That functional gives this crystal a direct gap of only 0.10 eV, so the permittivity is a rough one, from a coarse k-mesh that avoids the points of high symmetry.", "Where Cr has a partly filled d or f shell, its levels are less sure, since r²SCAN misplaces such a shell.", "The values leave out spin–orbit coupling.", "The remaining notes are on the crystal's structure and ground state.", "The ground state's two gaps alone don't show whether spin–orbit coupling has inverted the bands."], "caution": "Some of these results are doubtful; see the notes after them.", "structure": {"cell": {"a": 4.843, "c": 9.762}, "sites": [["Bi", "4e", 0, 0, 0.333], ["Mg", "2a", 0, 0, 0], ["O", "4f", 0.3035, 0.3035, 0], ["O", "8j", 0.3075, 0.3075, 0.3344]], "relaxed_in": "r²SCAN", "starting_structure": "a calculated one from the Materials Project"}, "values": {"host_band_gap_eV": 1.04, "stable_charges": [3, 2, 1], "further_charges_may_be_stable": true, "transition_levels": [{"charges": "+3/+2", "above_valence_band_eV": 0.46, "below_conduction_band_eV": 0.57}, {"charges": "+2/+1", "above_valence_band_eV": null, "below_conduction_band_eV": null}], "formation_energy_with_fermi_level_at_valence_band_top_eV": {"+4": -1.23, "+3": -1.39, "+2": -0.93, "+1": null}, "formation_energy_with_fermi_level_in_mid_gap_eV": 0.11, "growth_for_these_energies": {"chemical_potentials_from_elements_at_0_K_eV": {"Cr": -8.03, "Mg": -5.98}, "in_equilibrium_with": ["the phases into which the crystal would decompose, in its place", "solid BiO₂ from the Materials Project", "solid Bi₂Mg₄O₉ from Alexandria", "solid Bi₆Cr₂O₁₅ from the Materials Project"]}, "unpaired_electrons": {"+3": 1, "+2": 2}, "capture_of_a_carrier": {"charge_before": 3, "captures": "electron", "zero_phonon_line_eV": 0.57, "relaxation_energy_eV": 0.45, "mean_phonon_energy_meV": 69, "huang_rhys_factor": 6.5, "classical_barrier_to_nonradiative_capture_eV": 0.01, "emission_peak_if_radiative_eV": null, "emission_width_at_300_K_eV": null}}, "ground_state": {"method": "r²SCAN", "program": "our DFT code", "energy_above_hull_meV_per_atom": 14, "magnetic_order": "none"}, "notes_on_the_results": {"notes": ["Aligned by the mean electrostatic potential, HSE06's valence-band top lies 0.90 eV below r²SCAN's, and its conduction-band bottom 0.11 eV above r²SCAN's, whose gap is 0.03 eV with the supercell's settings. Since its bands meet or nearly do, r²SCAN's edges needn't be the same states as HSE06's, so whatever rests on them is rough. Unless it is said below, a deep level stays put while those edges move, so its depth changes by that edge's shift.", "The formation energies and levels are from single points in our DFT code with r²SCAN, at the same k-point, on the structures that VASP relaxed: the perfect cell's and the defect's at charges of +4, +3 and +2. The elements' energies are our DFT code's too, as the chemical potentials are. The structures, the spins, the orbitals that decide which states count, the band masses and the relaxation that follows a capture are VASP's. So are r²SCAN's own gap and band edges above.", "The level (+2/+1) isn't given: a further electron may well be held like the one before it, but this method can't show how deeply. It isn't known whether the defect can turn negative.", "At a charge of +3, with one unpaired electron and 66% of the atoms' spin on one Cr, it has 6 O at 1.86 to 1.96 Å, where Mg had 6 O at 2.08 Å. At a charge of +2, with two unpaired electrons and 82% of the atoms' spin on one Cr, it has 6 O at 1.88 to 1.98 Å, where Mg had 6 O at 2.08 Å.", "By these energies the crystal can't form from O₂ at 1000 K and 1 bar (−1.10 eV for O), so, of the growths that its competing phases allow, the one that needs the least of that gas is taken, whether or not it is the best. These energies put the crystal 11 meV per atom above its competing phases of other formulas, which is within the functional's error, so it is taken as level with them, which narrows the chemical potentials' range or fixes them.", "At a charge of +3 the defect can capture an electron from the conduction-band bottom, which frees 0.57 eV. The atoms then move, by 1.2 amu^½ Å in mass-weighted distance, and give 0.45 eV to phonons, so the emission peaks at 0.13 eV. Of that relaxation, 0.16 eV is the correction for the cell's size, mostly for the ions' polarisation beyond it. The motion and its forces are only those within the cell. By the forces that set off that motion, the phonons' mean energy is 69 meV, and so the Huang–Rhys factor is 6.5. That makes the band 0.41 eV wide at half its height in the cold, and 0.44 eV at 300 K. The two states' parabolas cross 0.01 eV up, which is the classical barrier to capture without light. Any error in HSE06's gap passes into these energies. Stiff modes rule the phonons' mean energy, so the Huang–Rhys factor is a lower bound. This isn't the light of a transition within Cr's own d or f shells, which wasn't calculated. By these energies so much of what the capture frees goes to phonons that it would hardly give light, so its peak and width are only for information. In our tests in GaN, this method's emission peaks were 0.15 to 0.9 eV too low.", "Whether a charge more negative than +1 is stable isn't known, since that turns on an energy that this method can't give.", "These numbers aren't settled, and are only for information. With the Fermi level at the valence-band top, the formation energy came out at 0.07 eV or less at a charge of +1 and 1.09 eV or less at 0. A bound isn't a run's energy, but that of the next charge with a weakly bound carrier added.", "With the Fermi level less than 0.46 eV above the valence-band top its energy is below zero, so it would form until it had pushed the Fermi level back.", "At a charge of +4, where it isn't stable, the last carriers may be the band's own, which only so small a cell holds near the defect. The size correction reaches 2.0 eV, so the energy at a charge of +4 is less sure. The level (+3/+2) lies inside r²SCAN's own valence band, and would leave the gap if it moved with that edge to HSE06's. Only the nearest neighbours are listed, so longer bonds may be left out.", "The remaining notes are on the crystal's structure and ground state.", "In r²SCAN, a gap as narrow as this crystal's is often half the real one, or less."]}, "run_times": {"this_property": ["Our DFT code, HSE06 single point (18 atoms, 64 k-points): 32 s on 16 vCPUs (AMD EPYC).", "Our DFT code, r²SCAN single point with band energies (18 atoms, 72 k-points, bands at 4 k-points): 19 s on 4 vCPUs (Intel Xeon).", "Our DFT code, r²SCAN DFPT permittivity and Born charges with their ground state (18 atoms, 75 k-points): 2.5 min on 16 vCPUs (AMD EPYC).", "Our DFT code, r²SCAN DFPT Γ-point phonons with their ground state (18 atoms, 75 k-points): 15 min on 16 vCPUs (AMD EPYC).", "pydefect, finite-size charge corrections, 19 runs: 2 to 4 s each on 4 vCPUs (AMD EPYC), summing to 46 s.", "Our DFT code, r²SCAN single point, 4 runs (72 atoms, 1 k-point): from 56 s to 2.0 min (spin-polarised, charged cell) on 4 vCPUs (Intel Xeon), summing to 5.2 min.", "Its runs, timed or not, include those on the perfect crystal, and any on an element, but not those behind its hull of competing phases."]}}